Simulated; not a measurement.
{"formula": "Na2VO(P2O7)", "space_group": "P2_1/c", "property": "band gap", "method": {"name": "HSE06, without phonons or spin–orbit coupling", "program": "dft", "known_error": "In our tests on seven magnetic oxides of Ti or V, HSE06's gap was 0.9 to 2.2 eV wider than the measured one."}, "notes": ["The least direct gap is taken within one spin.", "Excitations within a partly filled d shell can absorb light far below this gap.", "Coordinates of k are in the reciprocal axes of the conventional cell.", "The remaining notes are on the crystal's structure and ground state.", "r²SCAN+U can choose the wrong magnetic order, or give one to a crystal that really has none.", "A U can give moments to a compound with one d electron that really has none, as it does the metal SrVO₃, and VO₂, whose ions really pair."], "caution": "The crystal's structure or ground state is in some doubt; see the notes after the results.", "structure": {"cell": {"a": 7.694, "b": 13.344, "c": 6.284, "beta": 99.56}, "sites": [["Na", "4e", 0.03, 0.1306, 0.4401], ["Na", "4e", 0.4342, 0.2123, 0.34], ["V", "4e", 0.2719, 0.5753, 0.7336], ["P", "4e", 0.1404, 0.1344, 0.9609], ["P", "4e", 0.328, 0.5187, 0.252], ["O", "4e", 0.0332, 0.6393, 0.6977], ["O", "4e", 0.1351, 0.0626, 0.1463], ["O", "4e", 0.2132, 0.2359, 0.0298], ["O", "4e", 0.2159, 0.5339, 0.0294], ["O", "4e", 0.27, 0.5907, 0.4145], ["O", "4e", 0.2854, 0.0924, 0.8205], ["O", "4e", 0.3912, 0.6717, 0.8184], ["O", "4e", 0.4766, 0.0246, 0.2555]], "relaxed_in": "r²SCAN+U (U = 1 eV on V)", "starting_structure": "a calculated one from the Materials Project"}, "values": {"band_gap_eV": 4.04, "gap_type": "indirect", "valence_top_at": "zone-boundary point k = (0, 0.5, 0)", "conduction_bottom_at": "zone-boundary point k = (0.5, 0, −0.5)", "least_direct_gap_eV": 4.09, "least_direct_gap_at": "Γ", "sizes_of_the_largest_moments_within_atomic_spheres_μB": {"V": 0.73, "O": 0.11}}, "ground_state": {"method": "r²SCAN+U", "program": "dft", "energy_above_hull_meV_per_atom": 9, "band_gap_eV": 2.35, "magnetic_order": "ferrimagnetic", "kind_of_order_is_decided_in_this_method": false}, "notes_on_the_results": {"notes": ["Both edges belong to the majority spin.", "The remaining notes are on the crystal's structure and ground state.", "Learned potentials relaxed some other structures of this formula and put them higher, and DFT didn't calculate them, so one may still be lower.", "The magnetic order is undecided, since the lowest states are too close to rank with confidence.", "The gap depends on the order: in r²SCAN+U and on the same k-points, another state, with opposed spins and no net moment, has a gap that is 0.17 eV wider."]}, "run_times": {"this_property": ["HSE06 single point with band energies (52 atoms, 12 k-points, bands at 6 k-points, spin-polarised): 2.1 min on 32 vCPUs (AMD EPYC)."]}}